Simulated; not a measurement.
{"formula": "NaTl2PS4", "space_group": "I-42m", "property": "effective masses", "method": {"name": "r²SCAN+rVV10 without spin–orbit coupling or phonons, as the bare bands' conductivity masses, averaged over each edge's carriers at 300 K", "program": "The DFT code and BoltzTraP2 26.3.1", "known_error": "Without spin–orbit coupling, masses in compounds of Tl, Pb, Bi, Po or At can be far off, and in our tests on two lead chalcogenides were about four times the measured ones or more."}, "notes": ["A carrier's mass is the harmonic mean over directions.", "The distance to the next band is the least at one k-point, among the states within 0.1 eV of the edge.", "Spin–orbit coupling on its heavy atoms can change the masses markedly.", "Coordinates of k are in the reciprocal axes of the conventional cell.", "The remaining notes are on the crystal's structure and ground state.", "The gap in r²SCAN+rVV10 is typically 20 to 30% too narrow, by our tests.", "With spin–orbit coupling a gap in r²SCAN+rVV10 is usually too narrow, so it needn't be nearer the real one than the gap without."], "structure": {"cell": {"a": 7.629, "c": 6.797}, "sites": [["Na", "2a", 0, 0, 0], ["Tl", "4c", 0, 0.5, 0], ["P", "2b", 0, 0, 0.5], ["S", "8i", 0.1547, 0.1547, 0.3223]], "relaxed_in": "r²SCAN+rVV10", "starting_structure": "a calculated one, made by putting other elements into a structure from the Materials Project or the Crystallography Open Database and relaxing it with the learned potential PET-OMat"}, "values": {"electron_mass_mₑ": 0.66, "electron_masses_by_direction_mₑ": {"in the ab plane": 1.4, "along c": 0.32}, "electron_density_of_states_mass_mₑ": 0.87, "effective_density_of_conduction_states_at_300_K_per_cm3": 2e+19, "conduction_bottom_at": "zone-boundary point k = (1, 0, 0)", "distance_to_the_next_conduction_band_eV": 1.23, "hole_mass_mₑ": 1.0, "hole_masses_by_direction_mₑ": {"in the ab plane": 0.79, "along c": 2.3}, "hole_density_of_states_mass_mₑ": 1.7, "effective_density_of_valence_states_at_300_K_per_cm3": 5.5e+19, "valence_top_at": "near k = (0, 0, 0.75)", "distance_to_the_next_valence_band_eV": 0.3}, "ground_state": {"method": "r²SCAN+rVV10", "program": "dft", "energy_above_hull_meV_per_atom": 30, "magnetic_order": "none"}, "notes_on_the_results": {"notes": ["The remaining notes are on the crystal's structure and ground state.", "The crystal's relaxation began in space group P-42_1c with 16 atoms in the primitive cell, and ended within 0.03 Å of the higher symmetry of space group I-42m."]}, "run_times": {"this_property": ["r²SCAN+rVV10 single point with band energies, 2 runs (8 atoms, 45 k-points): 7 s (bands at 1 k-point) and 16 s (bands at 36 k-points) on 4 vCPUs (Intel Xeon).", "r²SCAN+rVV10 single point with band energies, 5 runs (8 atoms, 45 k-points): from 12 s (bands at 203 k-points) to 20 s (bands at 320 k-points) on 16 vCPUs (Intel Xeon), summing to 76 s.", "BoltzTraP2, band interpolation and Boltzmann transport (8 atoms, 5 bands, 615 irreducible k-points): 14 s on 4 vCPUs (AMD EPYC).", "Together these used 23 vCPU-minutes."]}}